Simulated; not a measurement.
{"formula": "Bi2FeF8", "space_group": "C2/m", "property": "band gap", "method": {"name": "HSE06, without phonons or spin–orbit coupling, but for the values that name the coupling", "program": "dft", "known_error": "In our tests on 44 magnetic insulators of 3d metals, HSE06 missed the measured gap, mostly an edge of absorption, by 0.7 eV on average, and was usually too wide."}, "notes": ["Those differ slightly, which adds to the error of any difference between the runs, and can by itself fail a check.", "Whether the gap is direct is judged in the zone of the magnetic cell, which is twice as large as the crystal's primitive cell and folds its bands.", "Excitations within a partly filled d shell can absorb light far below this gap.", "That is with the moments along c, and is only an estimate, since a magnet's band edges may be other states in the two methods.", "The remaining notes are on the crystal's structure and ground state.", "r²SCAN+U can choose the wrong magnetic order, or give one to a crystal that really has none."], "values": {"band_gap_eV": 3.12, "gap_type": "direct", "least_direct_gap_eV": 3.12, "band_gap_with_spin_orbit_eV": 2.47, "sizes_of_the_largest_moments_within_atomic_spheres_μB": {"Fe": 3.45}}, "structure": {"cell": {"a": 9.916, "b": 7.324, "c": 4.689, "beta": 109.29}, "sites": [["Bi", "4i", 0.3233, 0, 0.6447], ["Fe", "2a", 0, 0, 0], ["F", "4i", 0.1291, 0, 0.7529], ["F", "4i", 0.411, 0, 0.1625], ["F", "8j", 0.1485, 0.1898, 0.2637]], "relaxed_in": "r²SCAN+U (U = 2.5 eV on Fe)", "starting_structure": "a guess, made by putting other elements into another crystal's structure, and relaxing or resizing it with learned potentials"}, "ground_state": {"method": "r²SCAN+U", "program": "dft", "energy_above_hull_meV_per_atom": 24, "band_gap_eV": 2.68, "band_gap_with_spin_orbit_eV": 2.03, "magnetic_order": "antiferromagnetic"}, "notes_on_the_results": {"notes": ["The gap with spin–orbit coupling is HSE06's, less the 0.65 eV that the coupling takes from the gap in r²SCAN+U on this structure."]}, "run_times": {"this_property": ["HSE06 single point with band energies (22 atoms, 30 k-points, bands at 6 k-points, spin-polarised): 76 s on 16 vCPUs (AMD EPYC).", "PBEsol+U single point, 2 runs (22 atoms, 9 k-points, spin-polarised): 9 to 11 s each on 4 vCPUs (AMD EPYC).", "PBEsol+U search for the lowest filling of the orbitals (22 atoms, 9 k-points, spin-polarised, light settings): 32 s on 4 vCPUs (AMD EPYC).", "HSE06 single point with band energies (22 atoms, 30 k-points, bands at 6 k-points, spin-polarised): 9.5 min on 16 vCPUs (AMD EPYC).", "Together these used 2.9 vCPU-hours."]}}